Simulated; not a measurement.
{"formula": "Na2PbUS4", "space_group": "P2/m", "property": "altermagnetism and spin splitting", "method": {"name": "r²SCAN", "program": "dft", "known_error": "Its classing of a given order agreed with a second analysis for all 137 antiferromagnets in our tests, so it is as sure as the calculated order and structure."}, "notes": ["These values belong to the calculated collinear order, which may well not be the real one, and another order would have others.", "The values leave out spin–orbit coupling.", "The remaining notes are on the crystal's structure and ground state.", "A partly filled 5f shell has several states in r²SCAN, and a calculation can end in one that is up to 0.1 eV per atom above the lowest, with another gap and another ranking of the magnetic orders.", "The moments on uranium are the spins alone, without the orbital moment, which opposes the spin and is usually as large or larger. The real moments on uranium, and their order, may be quite different, or they may vanish.", "r²SCAN puts the filled 5f levels of uranium too high and the empty ones too low, so the real gap may be much wider than r²SCAN's.", "r²SCAN can choose the wrong magnetic order, or give one to a crystal that really has none."], "caution": "The crystal's structure or ground state is in some doubt; see the notes after the results.", "structure": {"cell": {"a": 6.98, "b": 4.112, "c": 7.214, "beta": 109.6}, "sites": [["Na", "1a", 0, 0, 0], ["Na", "1f", 0, 0.5, 0.5], ["Pb", "1e", 0.5, 0.5, 0], ["U", "1g", 0.5, 0, 0.5], ["S", "2m", 0.2658, 0, 0.7262], ["S", "2n", 0.269, 0.5, 0.2729]], "relaxed_in": "r²SCAN", "starting_structure": "a calculated one from the Alexandria database"}, "values": {"is_altermagnet": false, "largest_spin_moment_within_a_sphere_μB": 1.92}, "ground_state": {"method": "r²SCAN", "program": "dft", "energy_above_hull_meV_per_atom": 20, "magnetic_order": "antiferromagnetic", "kind_of_order_is_decided_in_this_method": false}, "notes_on_the_results": {"notes": ["In the calculated order, spins are parallel out to 6.98 Å, and opposed in all of the U–U pairs at 7.21 Å and in none at 8.10 Å. The real crystal's pattern can be another.", "It isn't an altermagnet, since a translation takes one spin's atoms to the other's, which makes the two spins' bands the same at every k-point. None of the orders that were searched is one.", "The remaining notes are on the crystal's structure and ground state.", "The magnetic order is undecided, since the lowest states are too close to rank with confidence."]}}